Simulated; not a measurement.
{"formula": "La4AsPSe2", "space_group": "P2/m", "property": "electric field gradients and quadrupole couplings", "method": {"name": "r²SCAN+rVV10", "program": "dft", "known_error": "In our tests on 74 crystals, 83 quadrupole couplings of various elements lay typically 10% from the measured ones, and within 25% four times in five, though small ones can be far off."}, "notes": ["The gradients are for atoms at rest. Vzz is the tensor's principal value of largest size. A coupling is the size of eQVzz/h, for the isotope's tabulated quadrupole moment Q (Stone, IAEA, INDC(NDS)-0833, 2021). A site's number counts its element's sites in the structure's order."], "caution": "Some of these results are doubtful; see the notes after them.", "structure": {"cell": {"a": 7.449, "b": 4.302, "c": 7.491, "beta": 109.24}, "sites": [["La", "2m", 0.2585, 0, 0.7636], ["La", "2n", 0.2498, 0.5, 0.2391], ["As", "1a", 0, 0, 0], ["P", "1e", 0.5, 0.5, 0], ["Se", "1f", 0, 0.5, 0.5], ["Se", "1g", 0.5, 0, 0.5]], "relaxed_in": "r²SCAN+rVV10", "starting_structure": "a calculated one from the Alexandria database"}, "values": {"sites": {"La1": {"Vzz_1e21_V_per_m2": -0.36, "asymmetry": 0.85, "isotope": "139La", "quadrupole_coupling_size_MHz": 1.79, "highest_NQR_line_MHz": 0.354}, "La2": {"Vzz_1e21_V_per_m2": 0.33, "asymmetry": 0.34, "isotope": "139La", "quadrupole_coupling_size_MHz": 1.64, "highest_NQR_line_MHz": 0.347}, "As": {"Vzz_1e21_V_per_m2": 1.08, "asymmetry": 0.06, "Vzz_axis": "at 54° to its shortest bond (to La)", "isotope": "75As", "quadrupole_coupling_size_MHz": 8.1, "highest_NQR_line_MHz": 4.05}, "P": {"Vzz_1e21_V_per_m2": 0.45, "asymmetry": 0.1}, "Se1": {"Vzz_1e21_V_per_m2": -1.03, "asymmetry": 0.23}, "Se2": {"Vzz_1e21_V_per_m2": -0.88, "asymmetry": 0.53}}}, "ground_state": {"method": "r²SCAN+rVV10", "program": "dft", "energy_above_hull_meV_per_atom": 0, "magnetic_order": "none"}, "notes_on_the_results": {"notes": ["By Löwdin's projections, As's p orbital along the axis of Vzz holds 1.32 electrons, and the two across it 1.31 each on average. These counts move charge from anions to cations, so they compare only between sites with like neighbours, and to about 0.03 electron. In our tests an imbalance of under 0.2 electron followed the gradient poorly.", "At La1, La2, P, Se1 and Se2, a coarser mesh of k-points may change the gradient by up to a quarter, or by 0.04 × 10²¹ V/m² where it is small.", "Where the asymmetry is near 1, Vzz's sign and axis say little."]}, "run_times": {"this_property": ["r²SCAN+rVV10 single point with electric field gradients, 2 runs (8 atoms): 17 s (864 k-points) and 33 s (1,760 k-points) on 16 vCPUs (AMD EPYC).", "r²SCAN+rVV10 single point (8 atoms, 384 k-points): 18 s on 16 vCPUs (AMD EPYC).", "Together these used 18 vCPU-minutes."]}}